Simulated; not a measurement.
{"formula": "SrMnZr2N4", "space_group": "Cmcm", "property": "magnetic ground state among collinear orders", "method": {"name": "r²SCAN", "program": "dft", "known_error": "On metals of V to Ni other than oxides and halides in our tests, it told rightly whether a magnet has a net moment or is an antiferromagnet in 82 of 96, made strong magnets' net moments 14% too large on average, and gave moments to 13 of 22 that have no magnetic order. Its competing phases and elements may have used any of our builds. Put on one zero, their energies agreed within 0.13 meV per atom in nine of ten, but about one magnetic run in fifty ended in another state."}, "notes": ["The moments are spins alone, and a site's is that within a sphere whose radius is about 0.4 of its atom's shortest bond.", "A label such as N3 counts that element's sites, in the structure's order.", "Plain r²SCAN's moments in the antiferromagnetic metals that we tested were about right where the measured ones are large, but 1 to 2 μB too high where those are about 2 μB or less. Plain r²SCAN also gives moments, small or large, to many metals that have no magnetic order."], "caution": "Some of these results are doubtful; see the notes after them.", "structure": {"cell": {"a": 3.311, "b": 11.251, "c": 11.435}, "sites": [["Sr", "4c", 0, 0.1001, 0.25], ["Mn", "4c", 0, 0.8322, 0.25], ["Zr", "8f", 0, 0.3664, 0.0475], ["N", "4a", 0, 0, 0], ["N", "4c", 0, 0.4239, 0.25], ["N", "8f", 0, 0.2599, 0.6051]], "relaxed_in": "r²SCAN", "starting_structure": "a calculated one from the Alexandria database"}, "values": {"magnetic_order": "antiferromagnetic", "kind_of_order_is_decided_in_this_method": true, "net_moment_μB_per_formula_unit": 0.0, "site_moments_μB": {"Mn": [3.04, -3.04], "N3": [0.03, -0.03]}, "list_of_orders": [{"order": "the ground state's order (spins opposed in all of the Mn–Mn pairs at 3.32 Å, half at 5.88 Å and all at 6.83 Å)", "energy_meV_per_magnetic_atom": -269}, {"order": "spins opposed in all of the Mn–Mn pairs at 3.32 Å, half at 5.88 Å and half at 6.83 Å", "energy_meV_per_magnetic_atom": -269}, {"order": "spins opposed in all of the Mn–Mn pairs at 3.32 Å, half at 5.88 Å and none at 6.83 Å", "energy_meV_per_magnetic_atom": -263}, {"order": "spins opposed in half of the Mn–Mn pairs at 3.32 Å, 3/4 at 5.88 Å and none at 6.83 Å", "energy_meV_per_magnetic_atom": -190}, {"order": "parallel spins", "energy_meV_per_magnetic_atom": 0}]}, "ground_state": {"method": "r²SCAN", "program": "dft", "energy_above_hull_meV_per_atom": 2}, "notes_on_the_results": {"notes": ["By their coarse meshes of k-points, the list's energies can be several meV off.", "Spins are opposed in all of the Mn–Mn pairs at 3.31 Å. The spins form (110) layers 1.1 to 2.1 Å apart, two up and two down.", "This is the lowest state found from 12 collinear starts. The list's distances and energies, per Mn, are from rougher runs with fewer k-points, on the structure relaxed from parallel spins. With the two compared states relaxed and with the full k-points, this state lies 286 meV per Mn below parallel spins. The list leaves out further states, from −186 up.", "In its magnetic order, a distortion shifts atoms by up to 0.02 Å, which is averaged out in the structure that is given.", "The ground state's bands, in r²SCAN, touch or overlap only slightly, and that functional can close a real gap."]}}